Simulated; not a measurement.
{"formula": "Y2ZrO5", "space_group": "Pnma", "property": "Seebeck coefficient against doping and temperature", "of": {"carriers": "electrons"}, "method": {"name": "Boltzmann equation at a constant relaxation time, on HSE06's bands with spin–orbit coupling, as our own script fitted them to its levels and r²SCAN's", "program": "The DFT code and BoltzTraP2 26.3.1", "known_error": "In our only tests with gaps over 1 eV in r²SCAN, on three oxides and TiCoSb, whose gaps reach 2.2 eV, it fell short of all 14 measured coefficients, typically by a third. Our checks add no k-points between the lines that a note describes, so a value can occasionally be off by several times what they show, above all where many bands cross near an edge, as in a supercell."}, "notes": ["Each mass is that of one parabolic band with as many electrons and the same conductivity or Seebeck coefficient.", "The values without an axis are for grains of all orientations side by side.", "While one sign of carrier conducts, the coefficient depends on how the relaxation time changes with energy, and not on its length. The second set of values has scattering in proportion to the density of states, which in doped crystals missed measurements by more, nearly always falling short, and sometimes had the wrong sign.", "The highest power factor is sought among the dopings of 10¹⁷ to 10²¹ per cm³ that give the coefficient the carriers' own sign, and leave the Fermi level within 0.5 eV of the gap.", "Doping only moves the Fermi level in the static crystal's bands, which is crude at 10²¹ per cm³. Phonon drag and polarons are left out, and whether the crystal can be so doped or so heated isn't calculated.", "The remaining notes are on the crystal's structure and ground state.", "The gap in r²SCAN is typically 20 to 30% too narrow, by our tests."], "structure": {"cell": {"a": 9.63, "b": 6.559, "c": 5.972}, "sites": [["Y", "8d", 0.1747, 0.0015, 0.0176], ["Zr", "4c", 0.0055, 0.25, 0.5611], ["O", "4c", 0.004, 0.25, 0.9421], ["O", "4c", 0.1843, 0.25, 0.3331], ["O", "4c", 0.2926, 0.25, 0.8117], ["O", "8d", 0.0949, 0.5283, 0.6538]], "relaxed_in": "r²SCAN", "starting_structure": "a calculated one from the Alexandria database"}, "values": {"net_doping_per_cm3": [1e+18, 1e+19, 1e+20, 1e+21], "seebeck_coefficient_microvolt_per_K": {"300 K": [-455, -261, -98, -24], "600 K": [-546, -349, -166, -49], "900 K": [-601, -403, -213, -72]}, "seebeck_coefficient_with_scattering_by_density_of_states_microvolt_per_K": {"300 K": [-409, -217, -67, -7], "600 K": [-497, -301, -123, -20], "900 K": [-548, -351, -164, -32]}, "seebeck_coefficient_by_axis_microvolt_per_K": {"a": {"300 K": [-454, -259, -95, -20], "600 K": [-543, -346, -163, -45], "900 K": [-597, -400, -210, -66]}, "b": {"300 K": [-456, -262, -100, -27], "600 K": [-549, -352, -169, -54], "900 K": [-605, -408, -218, -80]}, "c": {"300 K": [-454, -260, -96, -22], "600 K": [-544, -348, -164, -45], "900 K": [-597, -400, -210, -65]}}, "conductivity_over_relaxation_time_1e18_per_ohm_m_s": {"300 K": [0.038, 0.38, 3.7, 31], "600 K": [0.037, 0.36, 3.6, 31], "900 K": [0.035, 0.35, 3.5, 30]}, "conductivity_over_relaxation_time_by_axis_1e18_per_ohm_m_s": {"a": {"300 K": [0.035, 0.35, 3.4, 28], "600 K": [0.034, 0.33, 3.2, 27], "900 K": [0.032, 0.32, 3.1, 26]}, "b": {"300 K": [0.047, 0.47, 4.6, 42], "600 K": [0.046, 0.46, 4.5, 42], "900 K": [0.045, 0.45, 4.5, 42]}, "c": {"300 K": [0.032, 0.31, 3.0, 24], "600 K": [0.03, 0.3, 2.9, 24], "900 K": [0.029, 0.29, 2.8, 23]}}, "fermi_level_above_the_conduction_band_bottom_eV": {"300 K": [-0.07, -0.01, 0.1, 0.44], "600 K": [-0.2, -0.08, 0.08, 0.43], "900 K": [-0.35, -0.17, 0.04, 0.42]}, "conductivity_mass_in_electron_masses": {"300 K": [0.75, 0.75, 0.77, 0.9], "600 K": [0.77, 0.77, 0.79, 0.91], "900 K": [0.8, 0.8, 0.81, 0.93]}, "seebeck_mass_in_electron_masses": {"300 K": [0.74, 0.74, 0.75, 0.79], "600 K": [0.75, 0.75, 0.76, 0.83], "900 K": [0.77, 0.77, 0.77, 0.83]}, "highest_power_factor_over_relaxation_time_1e10_W_per_m_K2_s": {"300 K": 3.6, "600 K": 10, "900 K": 18}, "doping_at_that_power_factor_per_cm3": {"300 K": 6e+19, "600 K": 2e+20, "900 K": 3e+20}, "seebeck_coefficient_at_that_power_factor_microvolt_per_K": {"300 K": -129, "600 K": -132, "900 K": -132}, "gap_of_these_bands_eV": 4.69}, "ground_state": {"method": "r²SCAN", "program": "dft", "energy_above_hull_meV_per_atom": 30, "magnetic_order": "none"}, "notes_on_the_results": {"notes": ["The bands are r²SCAN's, corrected by a fit to HSE06's own levels at 36 k-points. Near the edges the fit misses a point that is left out of it by about 2 meV, on average.", "The bands have a gap of 4.69 eV, against a gap of 3.69 eV in r²SCAN with spin–orbit coupling.", "Within 0.3 eV of their bottom, the conduction bands have minima at Γ (one valley).", "The sums count the calculated bands' states within 1.2 eV of the band edges, with BoltzTraP2's limit on the Fermi function's argument (fd._FD_XMAX) set to 60. For the second set, our script finds the mean squared velocity at each energy in bins of 0.005 meV, on up to eight randomly shifted k-meshes.", "BoltzTraP2 interpolated the bands from 468 k-points that symmetry leaves distinct, and misses further points near the edges by about 1 meV. The crystal's lattice planes lie up to 9.6 Å apart, so each k-point near a band edge was put on a line of 16 across the zone, at right angles to those planes. As a check, the sums were repeated with lines of half as many, and with a Fourier series that is smoother from one line to the next, each time with other random shifts. That changes the given tables of Seebeck coefficients and conductivities by 5% or less, with a coefficient's size taken as at least 86 μV/K and at most 500."]}, "run_times": {"this_property": ["r²SCAN+SOC single point with band energies, 5 runs (32 atoms, 24 k-points): from 20 s (bands at 6 k-points) to 46 s (bands at 40 k-points) on 16 vCPUs (AMD EPYC), summing to 2.9 min.", "Gaussian-process model of a hybrid's correction to the bands, 3 runs: 1 to 2 s each on 4 vCPUs (Intel Xeon), summing to 5 s.", "HSE06+SOC single point with band energies, 5 runs (32 atoms, 12 k-points, bands at 6 k-points, light settings): 92 s to 1.9 min each on 32 vCPUs (AMD EPYC), summing to 8.3 min.", "r²SCAN+SOC single point with band energies, 7 runs (32 atoms, 24 k-points, bands at 53 k-points): 56 s to 3.4 min each on 16 vCPUs (Intel Xeon), summing to 16 min.", "BoltzTraP2, band interpolation and Boltzmann transport, 3 runs (32 atoms, 19 bands): from 20 s to 30 s (both of those: 468 irreducible k-points) on 4 vCPUs (AMD EPYC), summing to 79 s.", "BoltzTraP2, band interpolation and search for valleys (32 atoms, 19 bands, 103 irreducible k-points): 3 s on 4 vCPUs (AMD EPYC).", "Together these used 9.6 vCPU-hours."]}}